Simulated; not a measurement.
{"formula": "Na3GaF6", "space_group": "P2_1/c", "property": "elastic stiffness", "method": {"name": "r²SCAN, from the stresses under strains of about 1% with the atoms relaxed, at 0 K", "program": "dft", "known_error": "In our tests of r²SCAN on semiconductors and insulators without moments, the bulk modulus was typically 6% from the measured one (167 crystals), and the shear modulus 4%, mostly too high (57)."}, "notes": ["The constants are the independent ones, in Voigt's notation, with x along a and y in the plane of a and b.", "The first three moduli are a polycrystal's, as Hill's means of Reuss's and Voigt's bounds, and they give the sound speeds and the Debye temperature. The hydrostatic bulk modulus is a single crystal's, in the limit of zero pressure. The minimum conductivity is Cahill's estimate of what vibrations alone would carry in the same solid fully disordered, at high temperature, and isn't the crystal's.", "An elastically stable crystal can still have unstable vibrations.", "The remaining notes are on the crystal's structure and ground state.", "The gap of a halide in r²SCAN is typically 25 to 35% too narrow, by our tests."], "structure": {"cell": {"a": 5.418, "b": 5.68, "c": 9.478, "beta": 124.32}, "sites": [["Na", "2a", 0, 0, 0], ["Na", "4e", 0.2255, 0.0613, 0.7449], ["Ga", "2d", 0.5, 0, 0.5], ["F", "4e", 0.1636, 0.1774, 0.4479], ["F", "4e", 0.2608, 0.7232, 0.4281], ["F", "4e", 0.3928, 0.0547, 0.2745]], "relaxed_in": "r²SCAN", "starting_structure": "a calculated one from the Open Quantum Materials Database"}, "values": {"bulk_modulus_GPa": 55.1, "shear_modulus_GPa": 28.9, "young_modulus_GPa": 73.9, "poisson_ratio": 0.28, "elastically_stable": true, "elastic_constants_GPa": {"C11": 89.8, "C12": 41.9, "C13": 29.9, "C22": 109, "C23": 32.1, "C33": 93.5, "C44": 30.2, "C55": 23.7, "C66": 32.2, "C15": -1.7, "C25": -5.2, "C35": 9.6, "C46": -2.3}, "density_g_per_cm3": 3.48, "hydrostatic_bulk_modulus_GPa": 54.7, "bulk_modulus_bounds_GPa": [54.7, 55.5], "shear_modulus_bounds_GPa": [28.1, 29.7], "universal_anisotropy_index": 0.3, "bulk_over_shear_modulus": 1.9, "young_moduli_along_x_y_z_GPa": [69.8, 83.1, 74.6], "linear_compressibilities_along_x_y_z_per_TPa": [6.63, 4.46, 7.19], "longitudinal_sound_speed_km_per_s": 5.19, "transverse_sound_speed_km_per_s": 2.88, "mean_sound_speed_km_per_s": 3.21, "debye_temperature_K": 417, "minimum_lattice_thermal_conductivity_W_per_m_K": 1.2}, "ground_state": {"method": "r²SCAN", "program": "dft", "energy_above_hull_meV_per_atom": 0, "magnetic_order": "none"}, "run_times": {"this_property": ["r²SCAN relaxation in a fixed cell for the elastic constants, 9 runs (20 atoms, 72 k-points): from 9 s (1 step) to 18 s (4 steps) on 16 vCPUs (AMD EPYC), summing to 2.1 min."]}}